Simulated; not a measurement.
{"formula": "LaIrSi2", "space_group": "R-3m", "property": "Mössbauer parameters", "of": {"nucleus": "193Ir"}, "method": {"name": "r²SCAN", "program": "dft", "known_error": "These runs use's own PAW data, which differ from the ground state's."}, "notes": ["Spin–orbit coupling is left out, which can move the gradients at and beside Ir. In our tests it moved some heavy elements' by next to nothing, and Bi's in Bi₂Se₃ by over half."], "structure": {"cell": {"a": 4.104, "c": 15.947}, "sites": [["La", "3a", 0, 0, 0], ["Ir", "3b", 0, 0, 0.5], ["Si", "6c", 0, 0, 0.2069]], "relaxed_in": "r²SCAN", "starting_structure": "a calculated one from the Alexandria database"}, "values": {"sites": {"Ir": {"isomer_shift_mm_per_s": 0.47, "quadrupole_splitting_mm_per_s": 3.31, "Vzz_1e21_V_per_m2": 21.5, "asymmetry": 0, "Vzz_axis": "along c"}}}, "ground_state": {"method": "r²SCAN", "program": "dft", "energy_above_hull_meV_per_atom": 28, "magnetic_order": "none"}, "notes_on_the_results": {"notes": ["The parameters are for atoms at rest. Velocities are for the γ ray of 73 keV. The splitting has the sign of eQVzz, for the ground level's tabulated quadrupole moment Q of +751 mb (Stone, IAEA, INDC(NDS)-0833, 2021).", "By Löwdin's projections in the DFT code, Ir's d orbitals hold 8.10 electrons, and dxy + dx²−y² − (dxz + dyz)/2 − dz² is −0.17, with z along the axis of Vzz. These counts move charge from anions to cations, so they compare only between sites with like neighbours, and to about 0.03 electron. A positive imbalance makes Vzz more positive, but uneven p orbitals, which aren't counted, often outweigh it.", "The isomer shift is against Ir metal, from the density at the nucleus by a straight line that is fitted to the measured shifts of 7 sites. So few sites make the known error itself unsure, and five of them are complex ions, which we calculated in salts of our own choice.", "The remaining notes are on the crystal's structure and ground state.", "The crystal lies 28 meV per atom above another structure of this formula, one built by analogy with a form of CeIrSi₂, in space group Cmcm."]}, "run_times": {"this_property": ["r²SCAN single point with electric field gradients (4 atoms, 15,680 k-points): 2.3 min on 4 vCPUs (Intel Xeon).", "r²SCAN single point with electric field gradients on a coarser k-mesh as a check (4 atoms, 5,292 k-points): 74 s on 4 vCPUs (Intel Xeon).", "r²SCAN single point (4 atoms, 2,560 k-points): 16 s on 4 vCPUs (AMD EPYC).", "Together these used 15 vCPU-minutes."]}}